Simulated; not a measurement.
{"formula": "Sn2Te2Se", "space_group": "R-3m", "property": "Mössbauer parameters", "of": {"nucleus": "119Sn"}, "method": {"name": "r²SCAN+rVV10", "program": "our DFT code", "known_error": "In our tests its isomer shifts missed 27 measured ones by 0.12 mm/s on average, and its splittings were typically a quarter off, and too large for tin(II)."}, "notes": ["The parameters are for atoms at rest. Velocities are for the γ ray of 23.87 keV. The splitting has the sign of eQVzz, for the excited level's tabulated quadrupole moment Q of −132 mb (Stone, IAEA, INDC(NDS)-0833, 2021).", "The isomer shift is against CaSnO₃ or SnO₂, from the density at the nucleus by a straight line that is fitted to the measured shifts of 27 sites. How well it ranks similar crystals hasn't been tested.", "Spin–orbit coupling is left out, which can move the gradients at and beside Sn and Te. In our tests it moved some heavy elements' by next to nothing, and Bi's in Bi₂Se₃ by over half."], "structure": {"cell": {"a": 4.171, "c": 29.646}, "sites": [["Sn", "6c", 0, 0, 0.3924], ["Te", "6c", 0, 0, 0.2178], ["Se", "3a", 0, 0, 0]], "relaxed_in": "r²SCAN+rVV10", "starting_structure": "a calculated one from the Alexandria database"}, "values": {"sites": {"Sn": {"isomer_shift_mm_per_s": 2.59, "quadrupole_splitting_mm_per_s": -0.04, "Vzz_1e21_V_per_m2": 0.5, "asymmetry": 0, "Vzz_axis": "along c"}}}, "ground_state": {"method": "r²SCAN+rVV10", "program": "our DFT code", "energy_above_hull_meV_per_atom": 13, "magnetic_order": "none"}, "repeats": [{"of": "a Mössbauer calculation", "report": ["Mössbauer parameters of ¹¹⁹Sn, by VASP in r²SCAN+rVV10, for the crystal at rest and without moments. Every atom is held where it was in our DFT code's calculation of the quadrupole splitting.", "Sn: quadrupole splitting −0.05 mm/s, from Vzz = +0.56 along c and η = 0 (a coarser mesh of k-points changes it by 0.01 mm/s).", "Vzz is in 10²¹ V/m², and the splitting is for Q = −132 mb.", "Spin–orbit coupling is left out, which can move the gradients at and beside Sn and Te.", "By ABINIT in r²SCAN, with every atom held where it was in our DFT code's calculation, the isomer shift of ¹¹⁹Sn is +2.61 mm/s at Sn. ABINIT freezes the core electrons, so it has a straight-line calibration of its own, which misses 27 measured sites by 0.12 mm/s on average.", "ABINIT's shift is for our DFT code's structure, and comes from a line of its own, fitted to nearly the same measured crystals. It leaves out the dispersion correction. The number of sites follows from the structure, which the repeat holds, so it isn't checked."]}], "notes_on_the_results": {"notes": ["At Sn, a coarser mesh of k-points changes the quadrupole splitting by 0.01 mm/s.", "By Löwdin's projections, Sn's valence shell holds 1.63 s and 2.11 p electrons, of which the p orbital along the axis of Vzz holds 0.71 electrons, and the two across it 0.70 each on average. These counts move charge from anions to cations, so they compare only between sites with like neighbours, and to about 0.03 electron. In our tests an imbalance of under 0.2 electron followed the gradient poorly. In a few test crystals an s electron was worth about +3.6 mm/s of shift, and a p electron −0.4."]}, "run_times": {"this_property": ["Our DFT code, r²SCAN+rVV10 single point with electric field gradients (5 atoms, 3,267 k-points): 11 s on 16 vCPUs (AMD EPYC).", "Our DFT code, r²SCAN+rVV10 single point with electric field gradients (5 atoms, 1,350 k-points): 17 s on 4 vCPUs (AMD EPYC).", "Our DFT code, r²SCAN+rVV10 single point (5 atoms, 722 k-points): 16 s on 4 vCPUs (AMD EPYC).", "Together these used 5.1 vCPU-minutes."]}}